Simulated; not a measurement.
{"series": "Core levels of the products of the adsorption of HCl on hydroxylated Al₂O₃", "what_changes": "its form and face", "about": "These values are gathered from the members' own records, and the series may have further members that aren't given here. A pair of members is compared in the methods that have both. The methods disagree on it if two put it in opposite orders, each by more than any stated margin, and it's otherwise too close to tell if one is within that margin. Signs are counted likewise. A percentage is null where the mean size is within the margin. Agreement between methods doesn't show that they're right.", "quantities": [{"quantity": "Cl 2p3/2 binding energy from the clean face's vacuum level, in eV", "methods_and_checks": ["Plane-wave PAW DFT in VASP 6.6.1, as the difference of total energies with and without a core hole, corrected on a surface for the hole's periodic images. Each functional takes the same structure, which r²SCAN+rVV10 in our DFT code relaxed, mostly from a learned potential's proposal. Each element's binding energies are tied to one measured line, so the functionals' agreement on their size shows little, and it's their changes between members that test them. The runs have a frozen core, and on our test molecules r²SCAN's 2p shifts of Al, Si, P and S were on average 6 to 7% larger than all-electron PySCF's, by up to 0.6 eV, and some metals' were off by as large a share or more. A small shift whose initial- and final-state parts nearly cancel can be off by a larger one. A member with unlike atoms of an element gives the sort that its note names. Unless the quantity names an element, that atom can be of another element from one member to the next, as the one that binds comes first. Outside metals each face has its own zero, its vacuum level, so a change of binding energy between faces includes that of their potentials, and spectra wouldn't show it as it stands. Members can differ in their site and coverage, and their own records have the known errors."], "members": [{"member": "hydroxylated α-Al₂O₃(0001), with 15.3 bridging OH per nm²", "note": "2p3/2 of Cl (which has no bond to the surface); its sort is unchecked against measurements", "r²SCAN": 201.84, "HSE06": 201.77, "PBEsol": 201.95}, {"member": "hydroxylated α-Al₂O₃(1-102), with 4.1 terminal OH and 4.1 bridging OH per nm²", "note": "2p3/2 of Cl, bonded to Al of the surface; its sort is unchecked against measurements", "r²SCAN": 203.46, "HSE06": 203.43, "PBEsol": 203.46}, {"member": "amorphous Al₂O₃ with 7.2 OH per nm²", "note": "2p3/2 of Cl, bonded to Al of the surface; its sort is unchecked against measurements", "r²SCAN": 204.1, "HSE06": 204.1, "PBEsol": 204.07}], "agreement": {"margin": 0.1, "all methods": {"on_each_member's_sign": {"agree": 3, "disagree": 0}, "on_each_pair's_order": {"agree": 3, "disagree": 0}}, "HSE06 against r²SCAN": {"on_each_member's_sign": {"agree": 3, "disagree": 0}, "on_each_pair's_order": {"agree": 3, "disagree": 0}, "mean_difference": -0.0333, "mean_absolute_difference_as_percent_of_the_mean_size": 0.0, "mean_absolute_difference_in_changes_between_members_as_percent_of_their_mean_size": 3.1}, "PBEsol against r²SCAN": {"on_each_member's_sign": {"agree": 3, "disagree": 0}, "on_each_pair's_order": {"agree": 3, "disagree": 0}, "mean_difference": 0.0267, "mean_absolute_difference_as_percent_of_the_mean_size": 0.0, "mean_absolute_difference_in_changes_between_members_as_percent_of_their_mean_size": 6.2}}}, {"quantity": "shift from free HCl's Cl bonded to H, in eV", "methods_and_checks": ["Plane-wave PAW DFT in VASP 6.6.1, as the difference of total energies with and without a core hole, corrected on a surface for the hole's periodic images. Each functional takes the same structure, which r²SCAN+rVV10 in our DFT code relaxed, mostly from a learned potential's proposal. Each element's binding energies are tied to one measured line, so the functionals' agreement on their size shows little, and it's their changes between members that test them. The runs have a frozen core, and on our test molecules r²SCAN's 2p shifts of Al, Si, P and S were on average 6 to 7% larger than all-electron PySCF's, by up to 0.6 eV, and some metals' were off by as large a share or more. A small shift whose initial- and final-state parts nearly cancel can be off by a larger one. A member with unlike atoms of an element gives the sort that its note names. Unless the quantity names an element, that atom can be of another element from one member to the next, as the one that binds comes first. Outside metals each face has its own zero, its vacuum level, so a change of binding energy between faces includes that of their potentials, and spectra wouldn't show it as it stands. Members can differ in their site and coverage, and their own records have the known errors."], "members": [{"member": "hydroxylated α-Al₂O₃(0001), with 15.3 bridging OH per nm²", "note": "2p3/2 of Cl (which has no bond to the surface); counted from free HCl's Cl bonded to H; its sort is unchecked against measurements", "r²SCAN": -5.55, "HSE06": -5.62, "PBEsol": -5.44}, {"member": "hydroxylated α-Al₂O₃(1-102), with 4.1 terminal OH and 4.1 bridging OH per nm²", "note": "2p3/2 of Cl, bonded to Al of the surface; counted from free HCl's Cl bonded to H; its sort is unchecked against measurements", "r²SCAN": -3.93, "HSE06": -3.96, "PBEsol": -3.93}, {"member": "amorphous Al₂O₃ with 7.2 OH per nm²", "note": "2p3/2 of Cl, bonded to Al of the surface; counted from free HCl's Cl bonded to H; its sort is unchecked against measurements", "r²SCAN": -3.29, "HSE06": -3.29, "PBEsol": -3.32}], "agreement": {"margin": 0.1, "all methods": {"on_each_member's_sign": {"agree": 3, "disagree": 0}, "on_each_pair's_order": {"agree": 3, "disagree": 0}}, "HSE06 against r²SCAN": {"on_each_member's_sign": {"agree": 3, "disagree": 0}, "on_each_pair's_order": {"agree": 3, "disagree": 0}, "mean_difference": -0.0333, "mean_absolute_difference_as_percent_of_the_mean_size": 0.8, "mean_absolute_difference_in_changes_between_members_as_percent_of_their_mean_size": 3.1}, "PBEsol against r²SCAN": {"on_each_member's_sign": {"agree": 3, "disagree": 0}, "on_each_pair's_order": {"agree": 3, "disagree": 0}, "mean_difference": 0.0267, "mean_absolute_difference_as_percent_of_the_mean_size": 1.1, "mean_absolute_difference_in_changes_between_members_as_percent_of_their_mean_size": 6.2}}}, {"quantity": "shift from the substrate's own line, of a surface atom that the species has changed, in eV", "methods_and_checks": ["Plane-wave PAW DFT in VASP 6.6.1, as the difference of total energies with and without a core hole, corrected on a surface for the hole's periodic images. Each functional takes the same structure, which r²SCAN+rVV10 in our DFT code relaxed, mostly from a learned potential's proposal. Each element's binding energies are tied to one measured line, so the functionals' agreement on their size shows little, and it's their changes between members that test them. The runs have a frozen core, and on our test molecules r²SCAN's 2p shifts of Al, Si, P and S were on average 6 to 7% larger than all-electron PySCF's, by up to 0.6 eV, and some metals' were off by as large a share or more. A small shift whose initial- and final-state parts nearly cancel can be off by a larger one. A member with unlike atoms of an element gives the sort that its note names. Unless the quantity names an element, that atom can be of another element from one member to the next, as the one that binds comes first. Outside metals each face has its own zero, its vacuum level, so a change of binding energy between faces includes that of their potentials, and spectra wouldn't show it as it stands. Members can differ in their site and coverage, and their own records have the known errors."], "members": [{"member": "hydroxylated α-Al₂O₃(0001), with 15.3 bridging OH per nm²", "note": "1s of surface O bonded to 2 H and 2 Al; its sort is unchecked against measurements", "r²SCAN": 3.12, "HSE06": 3.13, "PBEsol": 2.92}, {"member": "hydroxylated α-Al₂O₃(1-102), with 4.1 terminal OH and 4.1 bridging OH per nm²", "note": "2p3/2 of surface Al bonded to 5 O, and to Cl of the species; its sort is unchecked against measurements", "r²SCAN": 0.44, "HSE06": 0.46, "PBEsol": 0.42}, {"member": "amorphous Al₂O₃ with 7.2 OH per nm²", "note": "2p3/2 of surface Al bonded to 4 O, and to Cl of the species; its sort is unchecked against measurements", "r²SCAN": 0.74, "HSE06": 0.75, "PBEsol": 0.71}], "agreement": {"margin": 0.1, "all methods": {"on_each_member's_sign": {"agree": 3, "disagree": 0}, "on_each_pair's_order": {"agree": 3, "disagree": 0}}, "HSE06 against r²SCAN": {"on_each_member's_sign": {"agree": 3, "disagree": 0}, "on_each_pair's_order": {"agree": 3, "disagree": 0}, "mean_difference": 0.0133, "mean_absolute_difference_as_percent_of_the_mean_size": 0.9, "mean_absolute_difference_in_changes_between_members_as_percent_of_their_mean_size": 0.4}, "PBEsol against r²SCAN": {"on_each_member's_sign": {"agree": 3, "disagree": 0}, "on_each_pair's_order": {"agree": 3, "disagree": 0}, "mean_difference": -0.0833, "mean_absolute_difference_as_percent_of_the_mean_size": 5.8, "mean_absolute_difference_in_changes_between_members_as_percent_of_their_mean_size": 6.7}}}]}